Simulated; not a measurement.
{"material": "perovskite PbTiO₃ with 2 Zr for Ti in 8 formula units, with its cations in a quasi-random order, stress-free", "wanted": "its permittivity, soft modes and gap, as a capacitor's dielectric", "series": ["perovskite ATiO₃ with 2 Zr for Ti in 8 formula units, with its cations in a quasi-random order, stress-free: A changes", "perovskite PbTiO₃ with n times 1 Zr for Ti, with its cations in a quasi-random order, stress-free: the share changes"], "method": "Plane-wave PAW DFT in VASP 6.6.1 (a patched build, r10), at 0 K and without spin, in a neutral periodic cell, Pb₈Ti₆Zr₂O₂₄. It has a cutoff of 600 eV, mostly the GW potentials, a correction for Pulay stress, and 8 k-points, moved a quarter of a step off Γ. Its cations' order is the one in that cell whose pair correlations are nearest to a random alloy's. The learned potential PET-MAD searched for distortions from 34 shaken starts, and PBEsol relaxed its lowest minimum. As the cell repeats, its added Zr atoms form endless rows of sites under 4 Å apart. Each functional relaxed the atoms and the lattice itself, and went on downhill wherever a vibration at Γ was unstable, alone or with a strain, whose stiffness was taken from the learned potential. So only distortions with this cell's period were tried. Force constants are by central differences: along all 117 directions in PBEsol, and along the soft and polar ones (29 in r²SCAN+rVV10 and 28 in the LDA) in the others, with PBEsol's between the rest. Optical permittivities and Born charges are by perturbation theory, which VASP doesn't have for meta-GGAs. So each permittivity that is labelled r²SCAN+rVV10 has that functional's structure and forces, but PBEsol's optical part and Born charges on that structure. For fields of 1 MV/cm, the atoms are relaxed at fixed strain under the field's forces on their zero-field Born charges, with the symmetry that the field leaves. Gaps are on a finer mesh through Γ. A hybrid's is for the r²SCAN+rVV10 structure, as PBEsol's gap there plus the hybrid's change from it on a coarse mesh. The dielectric-dependent hybrid is PBE0 with its share of exact exchange set to 1 over PBEsol's mean optical permittivity there.", "definitions": "Permittivities are relative and at fixed strain, for one domain with classical ions at 0 K, and have no part from moving walls, hopping defects or carriers. a, b and c are the conventional axes of the ideal perovskite structure, as this cell deforms them. Where it shears them, values along a, b and c are along the three perpendicular directions that lie nearest to them. A mean is a third of the trace. A numerical range is for every force constant being 0.1 eV/Å² stiffer or softer, and a permittivity is given as over a value where a direction that carries a dipole is too flat to resolve. The permittivity between two fields is the change in electric displacement over the change in field, each applied to the relaxed cell. An axis's soft mode is the lowest transverse vibration that gives at least a tenth of the ions' permittivity along it, or else the one that gives most. Where several give about a tenth, a slight change in the forces can change which that is. A negative frequency is an imaginary one. A polar distortion is one that allows a polarisation which the ions on their ideal sites wouldn't, and may be only a dopant's off-centring. Shifts are from the nearest ideal sites, less the anions' mean shift. Their polarisation has no part from the electrons, and includes that of the atoms that move around a dopant or vacancy, which isn't ferroelectricity. Space groups hold within 0.012 Å, and coordinations are Hoppe's effective ones. A cell's framework is the bonds of the cations on Ti's sites, up to 1.3 times each one's mean length. The cell counts as its phase while it keeps most of the ideal framework's bonds, gains few others, and keeps roughly its shape, so it may be tilted, distorted, or rebuilt around a dopant.", "known_errors": ["Against measurements, where the first method is judged by marks that were set beforehand. In these checks alone, a cell with any polar distortion counts as having a 1/ε of 0, since none of the measured crystals is ferroelectric.", "1/ε of titanates and KTaO₃ at room temperature, in r²SCAN+rVV10, PBEsol and the LDA: 5 values are off by a mean 46%, 61% and 32%, or with signs −43%, −61% and −12% (mark 20%). That misses. Scored again afterwards, with each polar cell's own permittivity: 5 values are off by a mean 36%, 42% and 32%, or with signs −33%, −41% and −12%.", "1/ε of rutile, titanates and BaZrO₃ under 50 K, in r²SCAN+rVV10, PBEsol and the LDA: 6 values are off by a mean 32%, 49% and 31%, or with signs −27%, −49% and −2.7% (mark 20%). That misses.", "1/ε between undoped oxides or their axes, in r²SCAN+rVV10, PBEsol and the LDA: 20 changes are off by 23%, 24% and 26% of their mean size (mark 50%); the sign is right in 20, 20 and 20 of 20 (mark 80%). That passes. Scored again afterwards, with each polar cell's own permittivity: 20 changes are off by 24%, 26% and 26% of their mean size; the sign is right in 20, 19 and 20 of 20.", "1/ε with doping or alloying, in rutile, perovskites and MgO, where Al in rutile has only a sign, in r²SCAN+rVV10, PBEsol and the LDA: 7 changes are off by 132%, 122% and 136% of their mean size (mark 50%); the sign is right in 8, 5 and 7 of 10 (mark 80%). That misses. Scored again afterwards, with each polar cell's own permittivity: 7 changes are off by 62%, 72% and 63% of their mean size; the sign is right in 8, 6 and 7 of 10.", "Whether a crystal, alloy or strained film is ferroelectric when cold, in r²SCAN+rVV10, PBEsol and the LDA: it's right in 17, 15 and 17 of 19 (mark 80%). That passes.", "SrTiO₃'s permittivity between ±1 MV/cm at room temperature, from a fit that is probably extrapolated, and which of two directions in rutile a field lowers more, in r²SCAN+rVV10, PBEsol and the LDA: 1 value is off by 39%, 54% and 17%, or with signs 39%, 54% and 17% (mark 30%); the sign is right in 1, 1 and 1 of 1 (mark 100%). That misses.", "Undoped oxides' soft modes at room temperature, in r²SCAN+rVV10, PBEsol and the LDA: 11 values are off by a mean 17%, 27% and 15%, or with signs −14%, −27% and −9% (mark 15%). That misses.", "Undoped oxides' lattice constants at room temperature, in r²SCAN+rVV10, PBEsol and the LDA: 12 values are off by a mean 0.2%, 0.3% and 1.2%, or with signs −0.2%, −0.3% and −1.2% (mark 0.5%). That passes.", "Undoped oxides' optical permittivity, which for the first method is PBEsol's on its structure, in r²SCAN+rVV10, PBEsol and the LDA: 7 values are off by a mean 15%, 16% and 15%, or with signs 15%, 16% and 15% (mark 10%). That misses.", "Undoped oxides' gaps, mostly optical ones, in HSE06, the dielectric-dependent hybrid, r²SCAN+rVV10, PBEsol and the LDA: 18 values are off by a mean 8%, 6%, 29%, 42% and 40%, or with signs −2.6%, 3.0%, −29%, −42% and −40% (mark 10%); 11 changes are off by 38%, 20%, 38%, 48% and 43% of their mean size (mark 50%); the sign is right in 10, 11, 10, 9 and 10 of 11 (mark 80%). That passes.", "A ferroelectric cell's permittivity is that of one frozen domain. So a dopant or strain that makes it more polar can lower it here, and yet raise it at room temperature, by bringing the Curie point nearer. No such permittivity has a check against measurements.", "A finer k-mesh moved a soft mode's force constant by up to 0.1 eV/Å² in rutile, anatase and SrTiO₃, which is about 3% of a permittivity of 100, and 30% of one of 1,000. Equivalent axes can differ by as much. Four cases were repeated whole on finer meshes, which moved their gaps by under 1%.", "In the first 63 repeats in Quantum ESPRESSO, with other potentials, PBEsol's 1/ε differed by a median 3%. Soft crystals differed more: KTaO₃'s permittivity was about 330 here and 2,500 there, and BaO's 109 and 75.", "A doped cell is one arrangement, and not an average over them. So the arrangement, and the cell's shape, can decide the sign of a change, and of a trend with the share.", "The learned potential slightly favours polar forms. Of the first 135 cells that were searched again from another seed, two ended lower, by 1 and 4 meV per formula unit. "], "doubts": ["Some of these results are doubtful; see the notes after them."], "static_permittivity_along_a_b_c": {"r²SCAN+rVV10": [124, 124, 22.2], "PBEsol": [120, 120, 22.3], "LDA": [160, 160, 24.4]}, "mean_static_permittivity": {"r²SCAN+rVV10": 90.2, "PBEsol": 87.1, "LDA": 115}, "optical_permittivity_along_a_b_c": {"PBEsol on the r²SCAN+rVV10 structure": [6.89, 6.89, 6.44], "PBEsol": [6.87, 6.87, 6.41], "LDA": [7.04, 7.04, 6.58]}, "along b (the most polarisable axis in PBEsol)": {"static_permittivity's_numerical_range": {"r²SCAN+rVV10": [115, 135], "PBEsol": [111, 129], "LDA": [146, 178]}, "permittivity_between_fields_of_±1_MV_per_cm": {"r²SCAN+rVV10": 121, "PBEsol": 116, "LDA": 151}, "polarisation_gained_in_each_field_uC_per_cm2": {"r²SCAN+rVV10": [10.61, 10.61], "PBEsol": [10.23, 10.23], "LDA": [13.28, 13.28]}, "energy_stored_in_each_field_J_per_cm3": {"r²SCAN+rVV10": [5.2, 5.2], "PBEsol": [5.01, 5.01], "LDA": [6.42, 6.42]}}, "soft_mode_along_a_b_c_per_cm": {"r²SCAN+rVV10": [71, 71, 148], "PBEsol": [74, 74, 145], "LDA": [67, 67, 144]}, "its_share_of_the_ions'_permittivity": {"r²SCAN+rVV10": [0.22, 0.22, 0.17], "PBEsol": [0.61, 0.61, 0.16], "LDA": [0.71, 0.71, 0.13]}, "the_cell's_lowest_and_highest_optical_vibration_per_cm": {"PBEsol": [43, 834]}, "gap_eV": {"r²SCAN+rVV10": 2.42, "PBEsol": 2.03, "LDA": 1.91, "HSE06": 3.35, "dielectric-dependent hybrid": 3.26}, "dielectric-dependent_hybrid's_share_of_exact_exchange": 0.148, "space_group": {"r²SCAN+rVV10": "P4mm, with a polar distortion", "PBEsol": "P4mm, with a polar distortion", "LDA": "P4mm, with a polar distortion"}, "a_b_c_A": {"r²SCAN+rVV10": [3.932, 3.932, 4.257], "PBEsol": [3.922, 3.922, 4.274], "LDA": [3.9, 3.9, 4.177]}, "angles_deg": {"r²SCAN+rVV10": [90.0, 90.0, 90.0], "PBEsol": [90.0, 90.0, 90.0], "LDA": [90.0, 90.0, 90.0]}, "volume_per_formula_unit_A3": {"r²SCAN+rVV10": 65.83, "PBEsol": 65.76, "LDA": 63.52}, "mean_polar_shift_of_Ti_along_a_b_c_A": {"r²SCAN+rVV10": [0.0, 0.0, -0.367], "PBEsol": [0.0, 0.0, -0.375], "LDA": [0.0, 0.0, -0.34]}, "polarisation_of_the_ions'_shifts_by_formal_charges_uC_per_cm2": {"r²SCAN+rVV10": 61.1, "PBEsol": 62.5, "LDA": 58.5}, "mean_angle_at_the_anions_that_join_octahedra_deg": {"r²SCAN+rVV10": 165.7, "PBEsol": 165.4, "LDA": 166.4}, "what_explains_them_in_r²SCAN+rVV10": {"by_element": {"Pb": {"mean_bond_A": 2.626, "shortest_bond_A": 2.491, "coordination": 7.5, "largest_shift_A": 0.55, "mean_PBEsol_born_charge_along_a_b_c_e": [3.75, 3.75, 3.25]}, "Zr": {"mean_bond_A": 2.071, "shortest_bond_A": 1.973, "coordination": 5.6, "largest_shift_A": 0.31, "mean_PBEsol_born_charge_along_a_b_c_e": [6.08, 6.08, 5.89]}, "Ti": {"mean_bond_A": 1.904, "shortest_bond_A": 1.753, "coordination": 4.6, "largest_shift_A": 0.37, "mean_PBEsol_born_charge_along_a_b_c_e": [5.74, 5.74, 5.04]}, "O": {"largest_shift_A": 0.16, "mean_PBEsol_born_charge_along_a_b_c_e": [-3.19, -3.19, -2.83]}}, "framework's_bonds": {"ideal": 48, "lost": 6, "new": 0}, "valence_edge": {"over_the_mean_potential_at_the_oxygen_cores_eV": 122.82, "elements'_shares": {"O": 0.67, "Pb": 0.32}}, "conduction_edge": {"over_the_mean_potential_at_the_oxygen_cores_eV": 125.24, "elements'_shares": {"Ti": 0.89, "Zr": 0.07}}}, "changes": {"from": "perovskite PbTiO₃, stress-free", "1000 over the mean static permittivity": {"r²SCAN+rVV10": -3.5, "PBEsol": -4.7, "LDA": 0.7, "methods_agree_on_the_sign": "no"}, "the permittivity between fields of ±1 MV/cm along the most polarisable axis": {"r²SCAN+rVV10": 31.2, "PBEsol": 35.0, "LDA": -14.0, "methods_agree_on_the_sign": "no"}, "the gap, in eV": {"r²SCAN+rVV10": 0.36, "PBEsol": 0.33, "LDA": 0.38, "HSE06": 0.38, "dielectric-dependent hybrid": 0.42, "methods_agree_on_the_sign": "yes"}}, "r²SCAN+rVV10_structure": {"cell_A": [[7.865, 0.0, 0.0], [0.0, 7.865, 0.0], [0.0, 0.0, 8.514]], "fractional_positions": {"Pb": "0.9951 0.9951 0.9569; 0.9951 0.9951 0.4569; 0.9951 0.5049 0.9569; 0.9951 0.5049 0.4569; 0.5049 0.9951 0.9569; 0.5049 0.9951 0.4569; 0.5049 0.5049 0.9569; 0.5049 0.5049 0.4569", "Zr": "0.2500 0.2500 0.2344; 0.2500 0.2500 0.7344", "Ti": "0.2500 0.7500 0.2279; 0.2500 0.7500 0.7279; 0.7500 0.2500 0.2279; 0.7500 0.2500 0.7279; 0.7500 0.7500 0.2283; 0.7500 0.7500 0.7283", "O": "0.2500 0.2500 0.0027; 0.9893 0.2500 0.2749; 0.2500 0.9893 0.2749; 0.2500 0.2500 0.5027; 0.9893 0.2500 0.7749; 0.2500 0.9893 0.7749; 0.2500 0.7500 0.0220; 0.9977 0.7500 0.2716; 0.2500 0.5107 0.2749; 0.2500 0.7500 0.5220; 0.9977 0.7500 0.7716; 0.2500 0.5107 0.7749; 0.7500 0.2500 0.0220; 0.5107 0.2500 0.2749; 0.7500 0.9977 0.2716; 0.7500 0.2500 0.5220; 0.5107 0.2500 0.7749; 0.7500 0.9977 0.7716; 0.7500 0.7500 0.0210; 0.5023 0.7500 0.2716; 0.7500 0.5023 0.2716; 0.7500 0.7500 0.5210; 0.5023 0.7500 0.7716; 0.7500 0.5023 0.7716"}}, "notes_on_the_results": {"doubts": ["The functionals end in different forms of the perovskite cell, whose framework's bonds number 42 in r²SCAN+rVV10, 42 in PBEsol and 48 in the LDA.", "In r²SCAN+rVV10, PBEsol and the LDA the cell is polar, so its permittivity may be a frozen ferroelectric's, and far from that at room temperature."]}, "run_times": ["a search with the learned potential PET-MAD, 3 runs (20 to 40 atoms): 65 to 131 s each on 16 vCPUs (AMD EPYC, Intel Xeon).", "PBEsol relaxation in VASP, 2 runs (40 atoms): 418 to 485 s each on 32 vCPUs (AMD EPYC).", "PBEsol forces on displaced atoms in VASP, 2 runs (40 atoms): 2,288 to 2,772 s each on 32 vCPUs (AMD EPYC).", "r²SCAN+rVV10 relaxation in VASP, 2 runs (40 atoms): 1,341 to 2,624 s each on 32 vCPUs (AMD EPYC, Intel Xeon).", "PBEsol permittivity and Born charges by perturbation theory in VASP, 2 runs (40 atoms): 3,516 to 3,728 s each on 32 vCPUs (AMD EPYC, Intel Xeon).", "r²SCAN+rVV10 forces on displaced atoms in VASP, 3 runs (40 atoms): 1,628 to 2,118 s each on 32 vCPUs (AMD EPYC).", "r²SCAN+rVV10 relaxation under constant forces in VASP (40 atoms): 2,630 s on 32 vCPUs (AMD EPYC).", "r²SCAN+rVV10 levels on a fine mesh in VASP (40 atoms): 1,244 s on 32 vCPUs (AMD EPYC).", "PBEsol relaxation under constant forces in VASP (40 atoms): 798 s on 32 vCPUs (AMD EPYC).", "PBEsol levels on a fine mesh in VASP, 2 runs (40 atoms): 834 to 863 s each on 32 vCPUs (AMD EPYC).", "LDA relaxation in VASP (40 atoms): 909 s on 32 vCPUs (AMD EPYC).", "LDA forces on displaced atoms in VASP, 2 runs (40 atoms): 336 to 673 s each on 32 vCPUs (AMD EPYC, Intel Xeon).", "LDA permittivity and Born charges by perturbation theory in VASP (40 atoms): 3,744 s on 32 vCPUs (AMD EPYC).", "LDA relaxation under constant forces in VASP (40 atoms): 689 s on 32 vCPUs (AMD EPYC).", "LDA levels on a fine mesh in VASP (40 atoms): 469 s on 32 vCPUs (Intel Xeon).", "HSE06 single point in VASP, 3 runs (20 to 40 atoms): 475 to 1,083 s each on 32 vCPUs (AMD EPYC, Intel Xeon).", "dielectric-dependent hybrid single point in VASP (40 atoms): 865 s on 32 vCPUs (AMD EPYC).", "PBEsol relaxation in VASP, 5 runs (20 atoms): 95 to 377 s each on 16 vCPUs (AMD EPYC, Intel Xeon).", "PBEsol forces on displaced atoms in VASP, 3 runs (20 atoms): 807 to 1,445 s each on 16 vCPUs (AMD EPYC, Intel Xeon).", "r²SCAN+rVV10 relaxation in VASP, 2 runs (20 atoms): 641 to 903 s each on 16 vCPUs (AMD EPYC).", "PBEsol permittivity and Born charges by perturbation theory in VASP, 2 runs (20 atoms): 1,447 to 1,710 s each on 16 vCPUs (AMD EPYC).", "r²SCAN+rVV10 forces on displaced atoms in VASP, 5 runs (20 atoms): 616 to 948 s each on 16 vCPUs (AMD EPYC, Intel Xeon).", "LDA relaxation in VASP, 2 runs (20 atoms): 342 to 854 s each on 16 vCPUs (AMD EPYC).", "LDA forces on displaced atoms in VASP, 2 runs (20 atoms): 964 to 1,448 s each on 16 vCPUs (AMD EPYC).", "PBEsol levels on a fine mesh in VASP, 2 runs (20 atoms): 129 to 168 s each on 16 vCPUs (Intel Xeon)."]}